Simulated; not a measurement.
{"formula": "MgSiO3", "space_group": "C2/c", "property": "point defect", "of": {"defect": "interstitial O"}, "method": {"name": "r²SCAN supercell at one k-point, searched from several starting structures in PBEsol, corrected for its size, and set against HSE06's band edges", "program": "VASP 6.6.1, with our DFT code for the band edges and the permittivity, our DFT code for the search for higher spins, and pydefect 0.10.1 for the correction", "known_error": "This sort of defect wasn't checked systematically, but donors' levels deeper than 0.1 eV were 0.4 eV from measured ones on average, and anion vacancies' 0.6 eV; formation energies were 0.5 eV off for Schottky and Frenkel pairs, nearly all in halides, and a like calculation of neutral oxygen vacancies was 0.8 eV off."}, "notes": ["Charges from +2 to −2 were calculated, in a supercell of 80 atoms whose images lie 9.6 Å apart. There, at one mean-value k-point, away from Γ, VASP relaxed 18 defect structures with PBEsol, and then, with r²SCAN, the best at each charge that the defect held. A relaxation stops, often at its first step in the second functional, once it is predicted to gain under 4 meV more in the first or 8 meV in the second, and that gain is counted. One that runs out of steps may have up to 50 meV left. The size correction (after Kumagai and Oba) uses a static permittivity of 6.1 to 8.3 by axis.", "The remaining notes are on the crystal's structure and ground state.", "A real form can lie above another if it is made at high pressure or temperature. DFT can also misrank two forms, as r²SCAN puts rutile above anatase, and hcp Co above bcc.", "The gap in r²SCAN is typically 20 to 30% too narrow, by our tests."], "caution": "Some of these results are doubtful; see the notes after them.", "structure": {"cell": {"a": 9.39, "b": 8.818, "c": 4.993, "beta": 102.45}, "sites": [["Mg", "4e", 0, 0.0958, 0.25], ["Mg", "4e", 0, 0.7286, 0.25], ["Si", "8f", 0.2017, 0.4095, 0.2853], ["O", "8f", 0.1211, 0.2656, 0.1322], ["O", "8f", 0.1218, 0.0916, 0.6408], ["O", "8f", 0.1469, 0.4419, 0.5785]], "relaxed_in": "r²SCAN", "starting_structure": "a calculated one from the Materials Project"}, "values": {"host_band_gap_eV": 6.64, "stable_charges": null, "transition_levels": [{"charges": "+1/0", "above_valence_band_eV": null, "below_conduction_band_eV": null}, {"charges": "0/-1", "above_valence_band_eV": 2.88, "below_conduction_band_eV": 3.76}, {"charges": "-1/-2", "above_valence_band_eV": 3.0, "below_conduction_band_eV": 3.63}], "formation_energy_with_fermi_level_at_valence_band_top_eV": {"+1": 3.06, "0": 3.94, "-1": 6.82, "-2": 9.82}, "formation_energy_with_fermi_level_in_mid_gap_eV": 3.18, "growth_for_these_energies": {"favours_the_defect": "most", "chemical_potentials_from_elements_at_0_K_eV": {"O": -1.1}, "in_equilibrium_with": ["O₂ gas at 1000 K and 1 bar"]}, "opposite_growth": {"chemical_potentials_from_elements_at_0_K_eV": {"O": -4.53}, "in_equilibrium_with": ["elemental Si", "solid SiO₂ from the Materials Project"], "adds_to_formation_energy_eV": 3.43}, "unpaired_electrons": {"+1": 1, "0": 0, "-1": 1, "-2": 0}, "capture_of_a_carrier": {"charge_before": -1, "captures": "electron", "zero_phonon_line_eV": 3.63, "relaxation_energy_eV": 1.65, "mean_phonon_energy_meV": null, "huang_rhys_factor": null, "classical_barrier_to_nonradiative_capture_eV": null, "emission_peak_if_radiative_eV": 1.98, "emission_width_at_300_K_eV": 0.91}}, "ground_state": {"method": "r²SCAN", "program": "our DFT code", "energy_above_hull_meV_per_atom": 9, "magnetic_order": "none"}, "notes_on_the_results": {"notes": ["Aligned by the mean electrostatic potential, HSE06's valence-band top lies 0.88 eV below r²SCAN's, and its conduction-band bottom 0.20 eV above r²SCAN's, whose gap is 5.55 eV with the supercell's settings. Unless it is said below, a deep level stays put while those edges move, so its depth changes by that edge's shift.", "At a charge of −2, it has 2 Si at 1.72 Å and 1 Mg at 2.06 Å, and one O atom has moved 0.9 Å away from it. At a charge of −1, with one unpaired electron and 79% of the atoms' spin on two O, it has 2 Si at 1.74 to 1.80 Å and 1 Mg at 2.21 Å, and one O atom has moved 0.8 Å away from it. At a charge of 0, it has 1 O at 1.54 Å and 1 Si at 1.81 Å. At a charge of +1, with one unpaired electron and 61% of the atoms' spin on two O, it has 1 O at 1.41 Å.", "These energies put the crystal 2 meV per atom above its competing phases of other formulas, which is within the functional's error, so it is taken as level with them, which narrows the chemical potentials' range or fixes them. From its element at 0 K, whatever else that would form, it costs 1.10 eV less.", "Where a closed shell's last filled and first empty orbitals lay close in energy and were at least partly localised, our DFT code relaxed it in r²SCAN both without spin and as a triplet. For the charge of +2, where they lay 0.09 eV apart, the triplet was then relaxed in VASP too, and there it lies 0.15 eV lower than the closed shell, and so takes its place. So the spin at +2 is unsure in r²SCAN. No state with opposed spins and no net moment was sought.", "At a charge of −1 the defect can capture an electron from the conduction-band bottom, which frees 3.63 eV. The atoms then move, and give 1.65 eV to phonons, so the emission peaks at 1.98 eV. Of that relaxation, 0.50 eV is the correction for the cell's size, mostly for the ions' polarisation beyond it. The motion and its forces are only those within the cell. By the forces that set off that motion, the phonons' mean energy is 84 meV, and so the Huang–Rhys factor is 20. That makes the band 0.88 eV wide at half its height in the cold, and 0.91 eV at 300 K. The two states' parabolas cross 0.59 eV up, which is the classical barrier to capture without light. Any error in HSE06's gap passes into these energies. The atoms' path between the two charges isn't known, so the phonons' energy, the Huang–Rhys factor and the barrier can't be trusted. In our tests in GaN, this method's emission peaks were 0.15 to 0.9 eV too low.", "This method gives each carrier all of its band edge's move from r²SCAN to HSE06, or none of it, though a carrier may really take a part. Carriers that several atoms near the defect share are given none, which may leave the calculated state too low at a charge of +2 and +1. So the energy at a charge of +2 turns on that, and isn't settled. That leaves the list of stable charges and the level (+1/0) unsettled.", "These numbers aren't settled, and are only for information. The charges that came out stable are +1, 0, −1 and −2. With the Fermi level at the valence-band top, the formation energy came out at 3.37 eV at a charge of +2. Counted from the valence-band top, the runs put the level (+1/0) at 0.88 eV.", "O₂ is taken as no richer than at 1000 K and 1 bar, and all else is at 0 K. With the Fermi level less than 1.73 eV below the conduction-band bottom its energy is below zero, so it would form until it had pushed the Fermi level back.", "By this method, the last hole at a charge of +1 is bound hardly more deeply, if at all, than one that traps itself in the perfect crystal, which gains 0.91 eV with its self-interaction avoided. So it may belong or pass to the host, and that charge may not be stable. The charge −1 is stable by only 0.06 eV, which is within this method's error, so it may not be stable at all. Each charge's spin was chosen at a k-point that splits degenerate levels, and in PBEsol unless another came close there or a triplet was run as above, so a higher one may be the true one. Only its likeliest places were calculated, so a lower one may have been missed. Only the nearest neighbours are listed, so longer bonds may be left out. HSE06 often makes so wide a gap too narrow, by a few tenths of an eV or, in the widest, by over 2 eV, so levels may lie further from one edge or both than is given, and one just inside the true gap may be missed. The edges' error also passes into the formation energies of charged states, and of those with a shallow or localised carrier.", "The remaining notes are on the crystal's structure and ground state.", "The crystal lies 9 meV per atom above another structure of this formula, a measured one (COD 1548551) in space group P2_1/c."]}, "run_times": {"this_property": ["Our DFT code, r²SCAN single point (20 atoms, 48 k-points): 9 s on 4 vCPUs (AMD EPYC).", "Our DFT code, HSE06 single point with band energies (20 atoms, 36 k-points, bands at 1 k-point): 38 s on 16 vCPUs (AMD EPYC).", "Our DFT code, r²SCAN single point with band energies (20 atoms, 90 k-points, bands at 4 k-points): 12 s on 4 vCPUs (AMD EPYC).", "Our DFT code, r²SCAN DFPT Γ-point phonons, permittivity and Born charges with their ground state (20 atoms, 48 k-points, further k-points of its own for the field's response): 43 s on 16 vCPUs (AMD EPYC).", "pydefect, finite-size charge corrections, 19 runs: 2 to 4 s each on 4 vCPUs, summing to 53 s.", "Our DFT code, r²SCAN relaxation of a supercell's atoms, to compare its spins, 2 runs (81 atoms, 1 k-point): 56 s (3 steps) and 3.5 min (spin-polarised, 9 steps) on 4 vCPUs (Intel Xeon).", "Its runs, timed or not, include those on the perfect crystal, and any on an element, but not those behind its hull of competing phases."]}}